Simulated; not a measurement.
{"material": "amorphous Zn₈₀Ga₂₀ oxide", "nominal_atomic_percent": {"Ga": 9.52, "O": 52.38, "Zn": 38.1}, "how_its_cells_were_made": "The learned potential PET-MAD-S 1.6 cooled 6 melts of about 104 atoms (starting temperature 2700 to 3100 K) at 60 to 200 K/ps, with its pressure corrected to DFT's, to 45% of their starting temperature, and then to 300 K in a few ps. VASP, in r²SCAN+rVV10 without spin, then relaxed each glass's atoms and volume at 0 K. Springs kept the hot anions from pairing. So fast a quench leaves more disorder than a real glass has, and the composition may really crystallise or unmix.", "cell": "Number 2 of 6. One cell's values scatter about the glass's.", "atoms_in_the_cell": {"Ga": 10, "O": 54, "Zn": 39}, "structure": {"method": "A learned potential's quench, last relaxed in r²SCAN+rVV10 by our DFT code.", "cubic_cell_side_angstrom": 10.916, "positions_angstrom": {"Ga": [[3.93, 3.98, 2.25], [10.09, 10.1, 3.62], [0.5, 1.83, 5.34], [1.26, 4.46, 3.97], [5.41, 5.92, 0.18], [6.31, 0.66, 7.85], [7.33, 10.6, 5.12], [8.37, 4.67, 0.82], [6.62, 3.66, 6.93], [3.33, 0.45, 6.06]], "O": [[4.03, 0.28, 4.32], [7.04, 1.23, 4.06], [5.97, 6.41, 4.97], [8.47, 9.52, 4.2], [8.05, 3.61, 5.69], [0.07, 2.9, 0.63], [0.1, 0.05, 4.94], [10.73, 8.55, 2.76], [3.31, 6.03, 6.54], [5.02, 2.55, 2.72], [0.47, 2.77, 3.76], [9.44, 0.82, 9.42], [10.19, 6.01, 7.81], [2.52, 9.8, 6.61], [0.67, 4.84, 5.62], [8.26, 9.44, 0.67], [9.12, 4.36, 9.97], [5.55, 0.12, 1.29], [10.0, 0.32, 2.18], [0.46, 5.98, 10.76], [1.73, 3.96, 8.69], [5.17, 3.52, 5.84], [8.04, 7.76, 8.94], [6.92, 5.42, 7.42], [6.16, 9.2, 5.53], [4.63, 2.32, 9.81], [4.17, 5.48, 9.85], [10.39, 9.5, 7.97], [7.9, 0.1, 6.85], [10.59, 2.22, 6.93], [2.03, 7.66, 8.75], [2.74, 0.56, 1.16], [2.19, 1.86, 6.17], [4.98, 0.85, 6.71], [3.1, 4.44, 3.85], [2.68, 3.62, 0.93], [7.65, 1.92, 0.33], [5.76, 8.44, 2.93], [2.72, 7.9, 1.29], [3.91, 9.8, 10.0], [8.71, 3.56, 2.31], [4.79, 8.08, 7.96], [6.69, 4.62, 0.06], [6.04, 7.66, 0.14], [0.69, 5.76, 2.77], [8.63, 6.41, 1.33], [7.1, 2.37, 8.19], [6.72, 10.39, 9.17], [8.87, 6.63, 4.53], [0.58, 7.84, 5.97], [0.68, 9.32, 10.77], [3.15, 7.99, 4.04], [1.65, 0.99, 9.45], [4.78, 5.57, 1.88]], "Zn": [[1.34, 2.13, 8.0], [4.42, 5.17, 5.14], [8.05, 2.98, 3.96], [7.64, 5.48, 5.43], [2.46, 7.63, 5.8], [9.82, 6.72, 2.8], [8.12, 7.61, 10.85], [9.47, 2.47, 10.4], [4.35, 0.65, 10.6], [2.52, 9.69, 0.54], [8.44, 9.46, 8.16], [5.63, 8.78, 9.55], [0.03, 4.89, 9.27], [0.22, 7.67, 8.07], [3.1, 9.3, 8.37], [7.24, 7.89, 4.12], [10.32, 6.29, 5.81], [5.26, 1.98, 4.73], [1.66, 1.86, 0.3], [3.33, 3.75, 9.91], [10.17, 9.6, 1.05], [6.4, 2.93, 10.08], [4.62, 9.31, 4.32], [4.25, 7.3, 2.47], [1.9, 4.78, 7.01], [0.99, 4.67, 1.07], [4.02, 0.79, 2.48], [6.66, 1.6, 1.97], [10.23, 2.2, 2.28], [3.66, 6.54, 8.41], [8.38, 5.86, 8.57], [6.4, 9.31, 1.4], [0.22, 10.64, 9.39], [5.79, 7.44, 6.56], [0.5, 9.74, 6.33], [7.95, 0.13, 10.59], [1.59, 7.44, 10.65], [1.56, 7.71, 2.87], [9.0, 1.58, 7.61]]}}, "density": {"method": "The volume that VASP's r²SCAN+rVV10 gave after the learned potential's quench.", "known_error": "It was 4% from the measured density (root mean square) in 45 oxide glasses and dense films.", "g_per_cm3": 5.25}, "thermal_conductivity": {"method": "Calculated by the harmonic theory of Allen and Feldman, in r²SCAN+rVV10 without spin, by our plane-wave PAW DFT code. That relaxed the cell's atoms again at its volume, to 0.003 eV/Å, and found its force constants by perturbation theory, at 500 eV and Γ. They were interpolated to 4×4×4 wavevectors, with the long-ranged forces of the Born charges. A mode's diffusivity sums its couplings to the others by the heat flux, and we gave that sum's delta function a Gaussian's standard deviation of 0.88 meV, which is four spacings of the lower half of the modes. The modes have Bose–Einstein statistics, and the structure is frozen at every temperature. Anharmonicity, the long free paths of sound waves, any electrons' heat and a film's interfaces are left out.", "known_error": "It usually reads low, and it failed its check on films. For about 55 bulk oxide glasses at room temperature, it gave a median 0.8 of the measured value, and 0.65 to 1.1 for eight in ten. About a quarter of those were measured as diffusivities, which we multiplied by our own heat capacities. For 19 oxide and nitride films the median was 0.8 too, but that range was 0.5 to 1.6, and it predicted the changes between one laboratory's films no better than assuming none. In–Zn and In–Ga–Zn oxides read 0.45 to 0.75, and no oxide of Hf or Zr could be checked. Other temperatures are nearly unchecked, and the cold values can be much lower still, as Si₃N₄'s was at 100 K.", "at_300_k_w_per_m_k": 0.716, "along_x_y_and_z_at_300_k_w_per_m_k": [0.683, 0.745, 0.719], "by_temperature_w_per_m_k": {"100 K": 0.462, "150 K": 0.57, "200 K": 0.639, "250 K": 0.684, "300 K": 0.716, "400 K": 0.754, "500 K": 0.774, "600 K": 0.786}}, "dielectric_response": {"method": "Perturbation theory in r²SCAN+rVV10 by our DFT code, on a shifted 2×2×2 mesh, with the ions' part from the harmonic modes at Γ. One soft mode can dominate that part in a cell.", "known_error": "These weren't themselves checked against measurements. In 356 oxide cells both constants were a median 2% above those of a method in VASP, whose static constant erred by about 25% against measured oxides. That one was 1.6 to 1.8 times too high for five of nine films with much La or Zr, and only 0.4 to 0.6 of the four highest measured constants, those of Nb₂O₅, SrTa₂O₆, LaLuO₃ and a bismuth borate.", "electronic_dielectric_constant": 3.99, "static_dielectric_constant": 12.7, "mean_born_charges_e": {"Ga": 2.82, "O": -2.01, "Zn": 2.06}}, "notes_on_the_results": {"remarks": ["1 of the 6 melts showed Bragg peaks at first, and ended amorphous only when cooled again, faster."]}, "run_times": ["r²SCAN+rVV10 relaxation, perturbation theory with a field and Allen–Feldman sums in our DFT code (103 atoms): 681 s on 16 vCPUs (AMD EPYC)."]}